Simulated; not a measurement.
{"subject": "Diffusion of In along the coincidence interface of Cu(111) with C-terminated 3C-SiC(-1-1-1)", "series": ["Solutes and the host's own atoms diffusing along the coincidence interface of Cu(111) with C-terminated 3C-SiC(-1-1-1), in which the moving element changes", "Diffusion of In along interfaces of Cu (fcc), in which the liner or cap changes"], "method": "Plane-wave PAW r²SCAN, at a cutoff of 450 eV, with no spin–orbit coupling, zero-point energy, tunnelling or entropy. The periodic cell has 163 sites and one defect, 9.1 Å from its images. Its size is fixed, as are the atoms at its second interface, 14.4 Å away through the Cu and 10.3 Å on the other side. The perfect crystal's cell has 108 sites, and meshes that are about as dense. A learned potential proposed the defect's forms and the hops between them, some of several atoms at once, from 4.5 Å into the Cu, where heights are negative, to 1.0 Å beyond the interface. The guest wasn't tried on the sites of the SiC or inside that, where it may lie lower. An optimiser of ours then relaxed on r²SCAN's forces the forms that might be lowest, and the forms and saddles of the lowest routes, aiming at 0.03 eV/Å, on 6 k-points and with a Gaussian smearing of 0.25 eV. Those runs had no spin. Hops in which atoms pass from site to site in a ring round the cell were left out. Each relaxed hop was traced from end to end, in steps that move no atom by more than about 1 Å, so a short one may have no points but its ends and its top. No frequencies were calculated. Each energy is a single point on 34 k-points, with a search for lower electronic states, extrapolated from a smearing of 0.15 eV. There the program solves a few k-points and interpolates to the rest, and the search's trials take a coarser mesh. The other methods are such single points on r²SCAN's deciding structures, on 34 k-points, scaled to their own volume of Cu: PBEsol (390 eV, lengths × 0.9964) and RPBE (390 eV, lengths × 1.0269). Lengths, charges and moments are r²SCAN's. A route is a chain of hops that carries In on without end, at least partly along the named direction, and its migration barrier is its highest point over that defect's lowest form. A guest and its vacancy or extra atom travel together, within about half the cell's width, so routes on which they part are left out. Each activation energy counts from the lowest state in its own cell, so where the interface binds the mover it can have a higher one than the crystal and still carry more. An activation energy adds the cost of forming that defect from the lowest state of In in the same cell, with the host's atoms taken from or given to the perfect crystal.", "known_errors": "In random cases without a gap, a second search, twice as hard and on another potential, changed the easiest direction's value by 0.03 eV on average (2% of the mean value), and by over 0.1 eV in 4 of 32, and the other direction's by 0.02 eV on average (1% of the mean value), and by over 0.1 eV in 3 of 32. In tests, mostly of metals' grain boundaries, a new search in a cell of about twice the area changed the easiest direction's value by 0.15 eV on average (8% of the mean value), and by over 0.1 eV in 7 of 12, and the other direction's by 0.13 eV on average (6% of the mean value), and by over 0.1 eV in 3 of 11. One ordered boundary or interface at 0 K isn't a real one, which is more disordered and has many routes.", "lab_check": "This sort missed its lab check, of activation energies along wires' interfaces. Differences between liners or caps were off by 0.39 eV, or 128% of their measured size. Real liners and caps are often amorphous, and ours are crystals.", "clean_interface": {"method": "r²SCAN", "surface_cells_of_wire_and_partner": [13, 9], "angle_between_their_shortest_lattice_vectors_deg": 13.9, "wire_strain_percent": 0, "partner_principal_strains_percent": [-1.4, -1.4], "wire_thickness_A": 14.4, "partner_thickness_A": 10.3, "wire_atoms_in_a_full_layer": 13, "wire_atoms_added_at_the_interface": 0, "wires_outer_layers": [{"atoms": 13, "spacing_from_the_partners_first_layer_A": 1.86}], "pairs_across_the_interface": {"Cu-C": {"shortest_A": 1.98, "within_2.5_A": {"pairs_per_nm2": 26.4, "mean_A": 2.25}}, "Cu-Si": {"shortest_A": 2.51, "within_2.92_A": {"pairs_per_nm2": 16.7, "mean_A": 2.69}}}, "work_of_separation_J_m2": 3.07, "work_of_parting_one_layer_within_the_wire_J_m2": 3.39, "found_by": "learned potentials' searches over translations and the number of the wire's atoms, with the lowest forms relaxed in r²SCAN. The orientation and termination were chosen, and the interface was kept sharp."}, "doubts": ["Some of these results are doubtful; see the notes after them."], "in_the_perfect_crystal": [{"defect": "In on a site", "searched": {"PET-MAD": {"starts": 5, "forms": 1}, "r²SCAN": {"forms": 1}}, "forms": [{"form": "A", "In": {"neighbours_A": {"Cu": [2.61, 2.61, 2.61, 2.61, 2.61, 2.62, 2.62, 2.62, 2.62, 2.62, 2.62, 2.62]}, "next_atom_beyond_those_A": 3.58, "Voronoi_volume_A3": 12.6, "from_the_nearest_Cu_site_A": 0.0, "Bader_charge_e": 0.42}, "over_the_lowest_form_eV": {"r²SCAN": 0.0}}], "lowest_form_over_the_lowest_state_of_In_here_eV": {"r²SCAN": 0.0, "PBEsol": 0.0, "RPBE": 0.0}}, {"defect": "In in place of Cu, with one Cu vacancy", "searched": {"PET-MAD": {"starts": 20, "forms": 5, "paths": 9}, "r²SCAN": {"forms": 2, "paths": 2, "further_tops_looked_at": 1}}, "forms": [{"form": "A", "In": {"neighbours_A": {"Cu": [2.56, 2.56, 2.56, 2.56, 2.61, 2.61, 2.69, 2.69, 2.69, 2.69, 2.76]}, "next_atom_beyond_those_A": 3.38, "Voronoi_volume_A3": 14.1, "from_the_nearest_Cu_site_A": 0.22, "Bader_charge_e": 0.43}, "emptiest_Cu_site_before_it_was_emptied": {"neighbours_A": {"Cu": [2.53, 2.53, 2.53, 2.53, 2.53, 2.53, 2.53, 2.53, 2.53, 2.53, 2.53, 2.53]}, "next_atom_beyond_those_A": 3.58, "Voronoi_volume_A3": 11.4}, "nearest_atom_to_that_site_now_A": 2.31, "In_to_that_A": 2.31, "over_the_lowest_form_eV": {"r²SCAN": 0.0}}, {"form": "B", "In": {"neighbours_A": {"Cu": [2.61, 2.61, 2.61, 2.61, 2.61, 2.62, 2.62, 2.62, 2.62, 2.62, 2.62, 2.62]}, "next_atom_beyond_those_A": 3.56, "Voronoi_volume_A3": 12.7, "from_the_nearest_Cu_site_A": 0.02, "Bader_charge_e": 0.42}, "emptiest_Cu_site_before_it_was_emptied": {"neighbours_A": {"Cu": [2.53, 2.53, 2.53, 2.53, 2.53, 2.53, 2.53, 2.53, 2.53, 2.53, 2.53, 2.53]}, "next_atom_beyond_those_A": 3.58, "Voronoi_volume_A3": 11.4}, "nearest_atom_to_that_site_now_A": 2.43, "In_to_that_A": 4.36, "over_the_lowest_form_eV": {"r²SCAN": 0.29}}], "lowest_form_over_the_lowest_state_of_In_here_eV": {"r²SCAN": 0.86, "PBEsol": 0.96, "RPBE": 0.75}, "main_hops": [{"hop": 1, "between_forms": ["A", "A"], "atoms_that_move_A": [["In", 2.09]], "In_at_the_top": {"neighbours_A": {"Cu": [2.46, 2.46, 2.46, 2.46, 2.78, 2.79, 2.79, 2.79]}, "next_atom_beyond_those_A": 3.32, "Voronoi_volume_A3": 15.6, "Bader_charge_e": 0.5}, "top_over_its_two_ends_eV": {"r²SCAN": [0.43, 0.43]}, "top_over_the_lowest_form_eV": {"r²SCAN": 0.43}}, {"hop": 2, "between_forms": ["A", "B"], "atoms_that_move_A": [["Cu", 2.42]], "Cu_at_the_top": {"neighbours_A": {"Cu": [2.34, 2.34, 2.34, 2.35]}, "next_atom_beyond_those_A": 2.74, "Voronoi_volume_A3": 14.5, "Bader_charge_e": 0.07}, "top_over_its_two_ends_eV": {"r²SCAN": [0.83, 0.54]}, "top_over_the_lowest_form_eV": {"r²SCAN": 0.83}}], "lowest_route_in_any_direction": {"hops_in_a_repeat": 7, "repeat_A": 2.53, "highest_hop": 2, "migration_barrier_eV": {"r²SCAN": 0.83, "PBEsol": 0.84, "RPBE": 0.71}}}, {"defect": "In as an interstitial, or on a site beside an interstitial Cu atom", "not_calculated": "The learned potential put this defect's forms, and any routes that it found, over 1 eV above another's."}], "at_the_interface": [{"defect": "In on a site", "searched": {"PET-MAD": {"starts": 26, "forms": 10}, "r²SCAN": {"forms": 6}}, "forms": [{"form": "A", "In": {"height_A": -1.02, "neighbours_A": {"C": [2.15], "Cu": [2.58, 2.58, 2.58, 2.63, 2.63, 2.63, 2.64, 2.64, 2.64]}, "next_atom_beyond_those_A": 3.14, "Voronoi_volume_A3": 12.7, "from_the_nearest_Cu_site_A": 0.03, "Bader_charge_e": 0.61}, "over_the_lowest_form_eV": {"r²SCAN": 0.0}}, {"form": "B", "In": {"height_A": -2.95, "neighbours_A": {"Cu": [2.58, 2.6, 2.6, 2.6, 2.61, 2.61, 2.64, 2.64, 2.64, 2.65, 2.65, 2.65]}, "next_atom_beyond_those_A": 3.42, "Voronoi_volume_A3": 12.8, "from_the_nearest_Cu_site_A": 0.04, "Bader_charge_e": 0.43}, "over_the_lowest_form_eV": {"r²SCAN": 0.04}}, {"form": "C", "In": {"height_A": -2.97, "neighbours_A": {"Cu": [2.57, 2.58, 2.6, 2.6, 2.6, 2.61, 2.62, 2.64, 2.64, 2.65, 2.65, 2.66]}, "next_atom_beyond_those_A": 3.43, "Voronoi_volume_A3": 12.7, "from_the_nearest_Cu_site_A": 0.06, "Bader_charge_e": 0.43}, "over_the_lowest_form_eV": {"r²SCAN": 0.08}}], "lowest_form_over_the_lowest_state_of_In_here_eV": {"r²SCAN": 0.0, "PBEsol": 0.0, "RPBE": 0.0}}, {"defect": "In in place of Cu, with one Cu vacancy", "searched": {"PET-MAD": {"starts": 240, "forms": 202, "paths": 218}, "r²SCAN": {"forms": 16, "paths": 16, "further_tops_looked_at": 7}}, "forms": [{"form": "A", "In": {"height_A": -1.03, "neighbours_A": {"C": [2.15], "Cu": [2.49, 2.56, 2.58, 2.6, 2.73, 2.74, 2.79, 2.87]}, "next_atom_beyond_those_A": 2.96, "Voronoi_volume_A3": 14.5, "from_the_nearest_Cu_site_A": 0.3, "Bader_charge_e": 0.72}, "emptiest_Cu_site_before_it_was_emptied": {"height_A": -0.87, "neighbours_A": {"C": [2.27, 2.46, 2.89], "Cu": [2.42, 2.49, 2.49, 2.54, 2.56, 2.57, 2.58, 2.6, 2.61], "Si": [2.71]}, "next_atom_beyond_those_A": 3.08, "Voronoi_volume_A3": 11.4}, "nearest_atom_to_that_site_now_A": 2.14, "In_to_that_A": 2.14, "over_the_lowest_form_eV": {"r²SCAN": 0.0}}, {"form": "B", "In": {"height_A": -0.94, "neighbours_A": {"C": [2.26, 2.72, 2.89], "Cu": [2.54, 2.55, 2.56, 2.61, 2.64, 2.7, 2.74, 2.83], "Si": [2.91, 3.02]}, "next_atom_beyond_those_A": 3.38, "Voronoi_volume_A3": 13.8, "from_the_nearest_Cu_site_A": 0.27, "Bader_charge_e": 0.81}, "emptiest_Cu_site_before_it_was_emptied": {"height_A": -0.87, "neighbours_A": {"C": [2.27, 2.46, 2.89], "Cu": [2.42, 2.49, 2.49, 2.54, 2.56, 2.57, 2.58, 2.6, 2.61], "Si": [2.71]}, "next_atom_beyond_those_A": 3.08, "Voronoi_volume_A3": 11.4}, "nearest_atom_to_that_site_now_A": 2.24, "In_to_that_A": 2.24, "over_the_lowest_form_eV": {"r²SCAN": 0.07}}, {"form": "C", "In": {"height_A": -0.97, "neighbours_A": {"C": [2.23, 2.79], "Cu": [2.54, 2.55, 2.59, 2.6, 2.61, 2.71, 2.73, 2.95], "Si": [2.85]}, "next_atom_beyond_those_A": 3.06, "Voronoi_volume_A3": 14.0, "from_the_nearest_Cu_site_A": 0.37, "Bader_charge_e": 0.78}, "emptiest_Cu_site_before_it_was_emptied": {"height_A": -0.87, "neighbours_A": {"C": [2.27, 2.46, 2.89], "Cu": [2.42, 2.49, 2.49, 2.54, 2.56, 2.57, 2.58, 2.6, 2.61], "Si": [2.71]}, "next_atom_beyond_those_A": 3.08, "Voronoi_volume_A3": 11.4}, "nearest_atom_to_that_site_now_A": 2.19, "In_to_that_A": 2.19, "over_the_lowest_form_eV": {"r²SCAN": 0.11}}, {"form": "D", "In": {"height_A": -0.88, "neighbours_A": {"C": [2.41, 2.47, 2.79], "Cu": [2.49, 2.58, 2.62, 2.62, 2.65, 2.65, 2.65, 2.79, 2.81], "Si": [2.87, 3.12, 3.17]}, "next_atom_beyond_those_A": 3.57, "Voronoi_volume_A3": 12.7, "from_the_nearest_Cu_site_A": 0.15, "Bader_charge_e": 0.83}, "emptiest_Cu_site_before_it_was_emptied": {"height_A": -0.91, "neighbours_A": {"C": [2.29, 2.49, 2.94], "Cu": [2.43, 2.47, 2.47, 2.52, 2.55, 2.56, 2.57, 2.57, 2.61], "Si": [2.51]}, "next_atom_beyond_those_A": 3.51, "Voronoi_volume_A3": 11.3}, "nearest_atom_to_that_site_now_A": 2.13, "In_to_that_A": 4.53, "over_the_lowest_form_eV": {"r²SCAN": 0.32}}, {"form": "E", "In": {"height_A": -0.93, "neighbours_A": {"C": [2.33, 2.52], "Cu": [2.48, 2.57, 2.58, 2.6, 2.62, 2.63, 2.71, 2.86], "Si": [2.74]}, "next_atom_beyond_those_A": 3.11, "Voronoi_volume_A3": 13.5, "from_the_nearest_Cu_site_A": 0.57, "Bader_charge_e": 0.8}, "emptiest_Cu_site_before_it_was_emptied": {"height_A": -0.87, "neighbours_A": {"C": [2.27, 2.46, 2.89], "Cu": [2.42, 2.49, 2.49, 2.54, 2.56, 2.57, 2.58, 2.6, 2.61], "Si": [2.71]}, "next_atom_beyond_those_A": 3.08, "Voronoi_volume_A3": 11.4}, "nearest_atom_to_that_site_now_A": 2.18, "In_to_that_A": 2.2, "over_the_lowest_form_eV": {"r²SCAN": 0.35}}], "lowest_form_over_the_lowest_state_of_In_here_eV": {"r²SCAN": 0.16, "PBEsol": 0.31, "RPBE": 0.08}, "main_hops": [{"hop": 1, "between_forms": ["one that isn't listed", "one that isn't listed"], "atoms_that_move_A": [["Cu", 2.74], ["Cu", 2.16]], "Cu_at_the_top": {"height_A": -0.82, "neighbours_A": {"C": [2.19, 2.41], "Cu": [2.25, 2.3, 2.44, 2.53, 2.63, 2.77, 2.79], "Si": [2.55]}, "next_atom_beyond_those_A": 3.13, "Voronoi_volume_A3": 12.5, "Bader_charge_e": 0.28}, "top_over_the_lowest_form_eV": {"r²SCAN": 0.73}}, {"hop": 2, "between_forms": ["one that isn't listed", "one that isn't listed"], "atoms_that_move_A": [["Cu", 1.98]], "Cu_at_the_top": {"height_A": -1.0, "neighbours_A": {"C": [2.02], "Cu": [2.26, 2.44, 2.55, 2.6], "In": [2.42]}, "next_atom_beyond_those_A": 2.91, "Voronoi_volume_A3": 13.9, "Bader_charge_e": 0.17}, "top_over_the_lowest_form_eV": {"r²SCAN": 0.78}}, {"hop": 3, "between_forms": ["B", "C"], "atoms_that_move_A": [["Cu", 2.8]], "Cu_at_the_top": {"height_A": -0.93, "neighbours_A": {"C": [2.04], "Cu": [2.31, 2.32], "In": [2.41]}, "next_atom_beyond_those_A": 2.68, "Voronoi_volume_A3": 14.2, "Bader_charge_e": 0.22}, "top_over_its_two_ends_eV": {"r²SCAN": [0.72, 0.68]}, "top_over_the_lowest_form_eV": {"r²SCAN": 0.79}}, {"hop": 4, "between_forms": ["E", "D"], "atoms_that_move_A": [["In", 2.29], ["Cu", 1.86]], "In_at_the_top": {"height_A": -1.03, "neighbours_A": {"C": [2.22], "Cu": [2.43, 2.45, 2.49, 2.63, 2.75], "Si": [2.79]}, "next_atom_beyond_those_A": 2.99, "Voronoi_volume_A3": 15.0, "Bader_charge_e": 0.78}, "top_over_its_two_ends_eV": {"r²SCAN": [0.45, 0.49]}, "top_over_the_lowest_form_eV": {"r²SCAN": 0.81}}], "lowest_route_along_[-101]": {"highest_hop": 4, "migration_barrier_eV": {"r²SCAN": 0.81, "PBEsol": 0.84, "RPBE": 0.66}}, "lowest_route_along_[1-21]": {"highest_hop": 4, "migration_barrier_eV": {"r²SCAN": 0.81, "PBEsol": 0.84, "RPBE": 0.66}}}, {"defect": "In as an interstitial, or on a site beside an interstitial Cu atom", "not_calculated": "The learned potential put this defect's forms, and any routes that it found, over 1 eV above another's."}], "result": {"in the perfect crystal": {"carried_in_r²SCAN_by": "In in place of Cu, with one Cu vacancy", "activation_energy_eV": {"r²SCAN": 1.69, "PBEsol": 1.79, "RPBE": 1.47}}, "along [-101]": {"carried_in_r²SCAN_by": "In in place of Cu, with one Cu vacancy", "activation_energy_eV": {"r²SCAN": 0.97, "PBEsol": 1.14, "RPBE": 0.74}}, "along [1-21]": {"carried_in_r²SCAN_by": "In in place of Cu, with one Cu vacancy", "activation_energy_eV": {"r²SCAN": 0.97, "PBEsol": 1.14, "RPBE": 0.74}}, "segregation_energy_eV_negative_if_bound": {"r²SCAN": -0.12, "PBEsol": -0.08, "RPBE": -0.16}, "easiest_top_over_the_lowest_state_in_the_perfect_crystal_eV": {"r²SCAN": 0.85, "PBEsol": 1.07, "RPBE": 0.58}, "with_the_segregation_energy_counted": {"about": "That difference plus the segregation energy is the change in the activation energy of the flux of In, while it's dilute and in equilibrium with the perfect crystal. A strongly bound one soon fills its sites, and then gains less."}, "log10_rates": {"about": "The common logarithm of (kT/h) exp(−E/kT), per second, with that activation energy as E. The prefactor is assumed, and entropies and correlation are left out, so it may be off by a few powers of ten.", "at_100_C": {"easiest direction": {"r²SCAN": -0.2, "PBEsol": -2.5, "RPBE": 2.9, "spread": 5.4}, "perfect crystal": {"r²SCAN": -9.9, "PBEsol": -11.3, "RPBE": -7.0, "spread": 4.3}}, "at_400_C": {"easiest direction": {"r²SCAN": 5.9, "PBEsol": 4.6, "RPBE": 7.6, "spread": 3.0}, "perfect crystal": {"r²SCAN": 0.5, "PBEsol": -0.3, "RPBE": 2.1, "spread": 2.4}}}}, "structures": {"of": "In in place of Cu, with one Cu vacancy, at the interface, relaxed in r²SCAN", "cell_A": [[8.8487, 2.1895, 0.0], [-6.3205, 6.5684, 0.0], [0.0, 0.0, 24.6943]], "interface_at_z_A": 12.35, "symbols": "C C C C C C C C C Si Si Si Si Si Si Si Si Si Cu Cu Cu Cu Cu Cu Cu Cu Cu Cu Cu Cu Cu C C C C C C C C C Si Si Si Si Si Si Si Si Si C C C C C C C C C Si Si Si Si Si Si Si Si Si C C C C C C C C C Si Si Si Si Si Si Si Si Si Cu Cu Cu Cu Cu Cu Cu Cu Cu Cu Cu Cu Cu Cu Cu Cu Cu Cu Cu Cu Cu Cu Cu Cu Cu Cu Cu Cu Cu Cu Cu Cu Cu Cu Cu Cu Cu Cu Cu Cu Cu Cu Cu Cu Cu Cu Cu Cu Cu Cu Cu Cu Cu Cu Cu Cu Cu Cu Cu Cu Cu Cu Cu Cu Cu Cu Cu Cu Cu Cu Cu Cu Cu Cu Cu Cu In", "lowest_form_A": [[4.63, 6.55, 20.83], [0.0, 0.0, 20.83], [1.68, 5.85, 20.83], [-2.1, 2.19, 20.83], [5.89, 1.47, 20.83], [-1.26, 5.11, 20.84], [3.79, 3.65, 20.83], [-3.38, 7.29, 20.83], [0.86, 2.93, 20.83], [-2.52, 3.89, 21.5], [-4.64, 6.06, 21.48], [3.36, 5.35, 21.5], [-0.4, 1.71, 21.48], [1.25, 7.56, 21.48], [0.43, 4.63, 21.5], [5.48, 3.18, 21.5], [-1.69, 6.81, 21.5], [2.54, 2.43, 21.5], [5.08, 4.35, 23.7], [3.79, 6.54, 23.66], [0.0, 0.0, 23.53], [-1.2, 2.2, 23.7], [-2.51, 4.33, 23.79], [-3.81, 6.51, 23.7], [1.3, 2.2, 23.66], [0.04, 4.42, 23.79], [-1.32, 6.58, 23.79], [3.76, 2.18, 23.7], [2.54, 4.41, 23.7], [1.23, 6.62, 23.7], [6.3, 2.21, 23.66], [-0.39, 8.01, 13.3], [3.84, 3.63, 13.23], [2.97, 0.74, 13.28], [1.7, 5.85, 13.42], [0.84, 2.94, 13.27], [0.01, -0.0, 13.34], [-1.25, 5.11, 13.24], [6.75, 4.37, 13.31], [-4.19, 4.38, 13.26], [1.28, 7.56, 13.95], [5.5, 3.14, 13.89], [-1.68, 6.81, 13.9], [3.41, 5.33, 13.86], [2.54, 2.46, 13.85], [-4.62, 6.09, 13.87], [0.43, 4.62, 13.91], [-0.41, 1.7, 13.88], [-2.51, 3.88, 13.9], [5.49, 3.16, 15.8], [3.39, 5.34, 15.78], [2.54, 2.44, 15.77], [1.27, 7.55, 15.83], [0.42, 4.62, 15.81], [-0.41, 1.71, 15.8], [-1.67, 6.81, 15.8], [-2.52, 3.9, 15.8], [-4.62, 6.08, 15.79], [7.18, 2.68, 16.43], [5.07, 4.86, 16.42], [4.22, 1.95, 16.41], [2.97, 7.05, 16.41], [2.12, 4.14, 16.41], [1.28, 1.22, 16.4], [0.01, 6.33, 16.43], [-0.83, 3.4, 16.43], [-2.94, 5.6, 16.42], [5.07, 4.86, 18.31], [2.96, 7.05, 18.31], [2.12, 4.14, 18.31], [7.17, 2.68, 18.32], [0.0, 6.33, 18.32], [-0.83, 3.41, 18.32], [4.22, 1.94, 18.31], [-2.94, 5.59, 18.32], [1.27, 1.22, 18.31], [-2.1, 2.19, 18.94], [4.64, 6.56, 18.94], [3.8, 3.65, 18.93], [0.01, 0.0, 18.93], [1.69, 5.84, 18.94], [0.86, 2.92, 18.93], [5.9, 1.47, 18.94], [-1.26, 5.11, 18.95], [-3.37, 7.29, 18.94], [6.31, 3.67, 1.09], [5.03, 5.83, 1.11], [-5.08, 5.83, 1.04], [0.0, 1.45, 1.04], [-1.26, 3.65, 1.12], [-2.55, 5.83, 1.12], [2.52, 1.45, 1.08], [1.27, 3.64, 1.1], [-0.02, 5.86, 1.12], [5.05, 1.49, 1.1], [3.78, 3.65, 1.1], [2.5, 5.84, 1.08], [1.25, 8.05, 1.04], [7.57, 2.93, 3.12], [-2.55, 2.93, 3.16], [-3.82, 5.11, 3.14], [1.24, 0.72, 3.11], [-0.01, 2.91, 3.14], [-1.29, 5.12, 3.16], [-2.55, 7.31, 3.15], [2.51, 2.91, 3.15], [1.24, 5.11, 3.15], [-0.02, 7.32, 3.14], [5.04, 2.94, 3.16], [3.76, 5.11, 3.15], [2.5, 7.31, 3.12], [-2.56, 4.39, 5.22], [-3.82, 6.58, 5.19], [1.24, 2.17, 5.19], [-0.04, 4.37, 5.19], [-1.29, 6.59, 5.19], [3.77, 2.2, 5.22], [2.5, 4.37, 5.2], [1.24, 6.57, 5.18], [6.3, 2.21, 5.2], [5.02, 4.4, 5.22], [3.76, 6.58, 5.19], [-0.03, 0.0, 5.18], [-1.3, 2.19, 5.21], [-1.32, 3.66, 7.28], [-2.55, 5.87, 7.27], [2.51, 1.46, 7.26], [1.21, 3.6, 7.22], [-0.05, 5.85, 7.21], [5.03, 1.49, 7.27], [3.75, 3.67, 7.3], [2.49, 5.84, 7.23], [1.23, 8.03, 7.24], [6.27, 3.67, 7.28], [5.0, 5.86, 7.28], [-5.08, 5.86, 7.23], [-0.05, 1.45, 7.25], [-0.1, 2.88, 9.33], [-1.31, 5.11, 9.35], [-2.53, 7.36, 9.35], [2.48, 2.92, 9.34], [1.17, 5.0, 9.16], [-0.03, 7.29, 9.29], [5.0, 2.96, 9.38], [3.7, 5.14, 9.38], [2.54, 7.33, 9.26], [7.52, 2.91, 9.32], [-2.63, 2.95, 9.37], [-3.8, 5.19, 9.3], [1.23, 0.77, 9.32], [1.15, 2.3, 11.37], [-0.22, 4.23, 11.45], [-1.27, 6.52, 11.43], [3.69, 2.33, 11.48], [4.88, 4.41, 11.49], [6.23, 2.07, 11.39], [3.96, 6.73, 11.35], [-0.03, 0.04, 11.34], [-1.5, 2.1, 11.38], [-2.58, 4.43, 11.45], [-3.77, 6.77, 11.37], [1.45, 6.21, 11.32]], "top_of_the_easiest_route_A": [[4.63, 6.55, 20.83], [0.0, 0.0, 20.83], [1.68, 5.85, 20.83], [-2.1, 2.19, 20.83], [5.89, 1.47, 20.83], [-1.26, 5.11, 20.84], [3.79, 3.65, 20.83], [-3.38, 7.29, 20.83], [0.86, 2.93, 20.83], [-2.52, 3.89, 21.5], [-4.64, 6.06, 21.48], [3.36, 5.35, 21.5], [-0.4, 1.71, 21.48], [1.25, 7.56, 21.48], [0.43, 4.63, 21.5], [5.48, 3.18, 21.5], [-1.69, 6.81, 21.5], [2.54, 2.43, 21.5], [5.08, 4.35, 23.7], [3.79, 6.54, 23.66], [0.0, 0.0, 23.53], [-1.2, 2.2, 23.7], [-2.51, 4.33, 23.79], [-3.81, 6.51, 23.7], [1.3, 2.2, 23.66], [0.04, 4.42, 23.79], [-1.32, 6.58, 23.79], [3.76, 2.18, 23.7], [2.54, 4.41, 23.7], [1.23, 6.62, 23.7], [6.3, 2.21, 23.66], [-0.44, 8.1, 13.3], [3.77, 3.74, 13.27], [2.93, 0.81, 13.35], [1.67, 5.92, 13.32], [0.83, 3.01, 13.31], [-0.03, 0.09, 13.29], [-1.29, 5.18, 13.29], [6.72, 4.47, 13.24], [-4.22, 4.49, 13.3], [1.25, 7.63, 13.88], [5.46, 3.23, 13.87], [-1.69, 6.89, 13.9], [3.36, 5.45, 13.89], [2.5, 2.54, 13.94], [-4.69, 6.17, 13.92], [0.41, 4.71, 13.89], [-0.43, 1.79, 13.88], [-2.55, 3.97, 13.91], [5.46, 3.22, 15.78], [3.37, 5.42, 15.8], [2.52, 2.5, 15.82], [1.25, 7.6, 15.8], [0.41, 4.69, 15.8], [-0.44, 1.77, 15.79], [-1.7, 6.87, 15.8], [-2.54, 3.95, 15.8], [-4.65, 6.15, 15.81], [7.15, 2.73, 16.41], [5.05, 4.92, 16.42], [4.21, 2.0, 16.42], [2.93, 7.11, 16.42], [2.09, 4.2, 16.42], [1.25, 1.28, 16.42], [-0.01, 6.38, 16.42], [-0.85, 3.46, 16.42], [-2.96, 5.65, 16.42], [5.05, 4.89, 18.32], [2.94, 7.09, 18.32], [2.1, 4.18, 18.32], [7.16, 2.71, 18.31], [-0.01, 6.36, 18.32], [-0.84, 3.44, 18.32], [4.21, 1.98, 18.32], [-2.96, 5.62, 18.32], [1.26, 1.25, 18.32], [-2.11, 2.22, 18.94], [4.63, 6.59, 18.94], [3.79, 3.68, 18.94], [-0.01, 0.03, 18.93], [1.68, 5.88, 18.94], [0.84, 2.95, 18.94], [5.89, 1.5, 18.94], [-1.27, 5.14, 18.94], [-3.38, 7.32, 18.94], [6.36, 3.59, 1.08], [5.07, 5.75, 1.1], [-5.04, 5.75, 1.05], [0.05, 1.37, 1.04], [-1.22, 3.57, 1.11], [-2.5, 5.75, 1.12], [2.57, 1.37, 1.08], [1.32, 3.56, 1.09], [0.03, 5.78, 1.12], [5.09, 1.41, 1.11], [3.83, 3.57, 1.1], [2.55, 5.76, 1.08], [1.3, 7.97, 1.05], [7.66, 2.77, 3.13], [-2.46, 2.78, 3.15], [-3.74, 4.96, 3.15], [1.33, 0.57, 3.12], [0.07, 2.76, 3.13], [-1.2, 4.97, 3.15], [-2.46, 7.15, 3.15], [2.6, 2.76, 3.14], [1.32, 4.96, 3.14], [0.07, 7.17, 3.15], [5.13, 2.79, 3.15], [3.85, 4.96, 3.15], [2.59, 7.15, 3.13], [-2.44, 4.17, 5.2], [-3.7, 6.34, 5.19], [1.36, 1.96, 5.18], [0.08, 4.16, 5.18], [-1.17, 6.36, 5.21], [3.9, 1.97, 5.19], [2.62, 4.16, 5.18], [1.36, 6.35, 5.2], [6.42, 1.98, 5.21], [5.16, 4.18, 5.2], [3.88, 6.34, 5.21], [0.1, -0.23, 5.19], [-1.16, 1.96, 5.2], [-1.16, 3.35, 7.26], [-2.39, 5.55, 7.27], [2.66, 1.16, 7.22], [1.34, 3.37, 7.2], [0.12, 5.54, 7.25], [5.18, 1.18, 7.27], [3.94, 3.39, 7.2], [2.64, 5.54, 7.26], [1.39, 7.73, 7.26], [6.45, 3.36, 7.27], [5.2, 5.56, 7.28], [-4.91, 5.54, 7.27], [0.13, 1.14, 7.25], [0.13, 2.49, 9.29], [-1.07, 4.68, 9.33], [-2.32, 6.9, 9.36], [2.64, 2.68, 9.1], [1.4, 4.76, 9.35], [0.16, 6.92, 9.32], [5.17, 2.57, 9.32], [3.97, 4.79, 9.31], [2.71, 6.95, 9.33], [7.72, 2.51, 9.34], [-2.38, 2.52, 9.36], [-3.58, 4.76, 9.37], [1.46, 0.37, 9.32], [0.46, 3.55, 11.4], [-0.93, 5.9, 11.4], [2.81, 4.16, 11.43], [1.5, 6.2, 11.36], [6.24, 1.66, 11.35], [5.2, 3.96, 11.44], [4.05, 6.21, 11.37], [0.23, -0.34, 11.36], [-1.19, 1.59, 11.44], [-2.12, 3.78, 11.44], [-3.41, 5.83, 11.64], [2.84, 1.68, 11.31]]}, "notes_on_the_results": {"doubts": ["For In in place of Cu, with one Cu vacancy, at the interface: at its highest point in either direction the two sides have sheared by 0.5 Å, which one defect couldn't do to a wide interface, so that barrier may depend on the cell's width."]}, "run_times": ["search for forms and paths on the learned potential PET-MAD, 17 runs (107 to 163 atoms): 2 to 5,518 s each on 8 vCPUs (AMD EPYC).", "search for forms and paths on the learned potential PET-MAD, 2 runs (162 to 164 atoms): 1,872 to 11,563 s each on 16 vCPUs (AMD EPYC, Intel Xeon).", "force constants on the learned potential PET-MAD, from which DFT's optimiser starts, 14 runs (162 to 163 atoms): 51 to 401 s each on 8 vCPUs (AMD EPYC, Intel Xeon).", "r²SCAN relaxations of forms, paths and saddles in the DFT code, 18 runs (162 to 163 atoms): 9 to 83 s each on one H100.", "r²SCAN single point, with a search for lower electronic states, in the DFT code, 14 runs (107 to 163 atoms): 34 to 46 s each on one H100.", "PBEsol stresses of the perfect crystal, for its lattice, in the DFT code (1 atoms): 4 s on 16 vCPUs (AMD EPYC).", "PBEsol single point, with a search for lower electronic states, in the DFT code, 5 runs (162 to 163 atoms): 24 to 27 s each on one H100.", "RPBE stresses of the perfect crystal, for its lattice, in the DFT code (1 atoms): 5 s on 16 vCPUs (AMD EPYC).", "RPBE single point, with a search for lower electronic states, in the DFT code, 5 runs (162 to 163 atoms): 25 to 27 s each on one H100.", "PBEsol single point, with a search for lower electronic states, in the DFT code (163 atoms): 26 s on one H200.", "RPBE single point, with a search for lower electronic states, in the DFT code (163 atoms): 27 s on one H200.", "r²SCAN relaxations of forms, paths and saddles in the DFT code, 5 runs (107 to 108 atoms): 109 to 259 s each on 8 vCPUs (AMD EPYC).", "r²SCAN single point, with a search for lower electronic states, in the DFT code, 4 runs (107 to 108 atoms): 30 to 35 s each on one H200.", "PBEsol single point, with a search for lower electronic states, in the DFT code, 4 runs (107 to 108 atoms): 364 to 642 s each on 8 vCPUs (AMD EPYC, AMD EPYC 9755, Intel Xeon).", "RPBE single point, with a search for lower electronic states, in the DFT code, 4 runs (107 to 108 atoms): 389 to 450 s each on 8 vCPUs (AMD EPYC, Intel Xeon).", "r²SCAN single point, with a search for lower electronic states, in the DFT code (108 atoms): 371 s on 16 vCPUs (AMD EPYC)."]}